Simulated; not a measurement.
{"formula": "Sr3CrTa2O9", "space_group": "P-3m1", "property": "plasma frequency and Fermi velocity", "method": {"name": "r²SCAN+U (U = 1 eV on Cr)", "program": "The DFT code and BoltzTraP2 26.3.1", "known_error": "In our tests on 28 metals, its plasma frequencies missed the measured ones by 13% in the median and were mostly too high, most of all in the magnets Fe and FeSn, at 1.7 and 2.6 times the measured."}, "notes": ["BoltzTraP2 interpolated the bands from 6569 irreducible k-points. The sums over the Fermi surface are at 300 K, without spin–orbit coupling. The plasma frequency is Drude's, unscreened. All electrons are taken to have one mean free path λ, which isn't calculated. Correlations that make electrons heavier are left out.", "These figures depend on the U, and this method can leave a real Mott insulator metallic.", "These are the figures of the magnetic order that is given, and can change much with that order.", "The remaining notes are on the crystal's structure and ground state.", "r²SCAN+U can choose the wrong magnetic order, or give one to a crystal that really has none."], "caution": "The crystal's structure or ground state is in some doubt; see the notes after the results.", "structure": {"cell": {"a": 5.618, "c": 6.896}, "sites": [["Sr", "1a", 0, 0, 0], ["Sr", "2d", "1/3", "2/3", 0.3406], ["Cr", "1b", 0, 0, 0.5], ["Ta", "2d", "1/3", "2/3", 0.8246], ["O", "3e", 0.5, 0, 0], ["O", "6i", 0.1659, 0.8341, 0.6661]], "relaxed_in": "r²SCAN+U (U = 1 eV on Cr)", "starting_structure": "a calculated one from the Alexandria database"}, "values": {"plasma_frequency_eV": 2.7, "rms_fermi_velocity_1e5_m_per_s": 5.4, "resistivity_times_mean_free_path_1e-16_ohm_m2": 37.2, "lowest_plasma_frequency_eV": 2.54, "highest_plasma_frequency_eV": 2.78, "resistivity_times_mean_free_path_along_best_axis_1e-16_ohm_m2": 35.9, "resistivity_times_mean_free_path_along_worst_axis_1e-16_ohm_m2": 40.1, "spin_polarisation_of_current_percent": -100}, "ground_state": {"method": "r²SCAN+U", "program": "dft", "energy_above_hull_meV_per_atom": 46, "magnetic_order": "ferromagnetic"}, "notes_on_the_results": {"notes": ["The plasma frequency is 2.78 eV in the ab plane and 2.54 along c, with a root mean square of 2.70.", "The resistivity times λ is 35.9 × 10⁻¹⁶ Ω m² in the ab plane and 40.1 along c, with a harmonic mean of 37.2.", "The mean plasma frequency is 0.00 eV for the majority spin and 2.70 eV for the minority spin, which add in squares. In these sums the two spins have 0.00 and 0.12 states per eV and atom. With one relaxation time, the current's spin polarisation is 100%, in favour of the minority spin.", "The remaining notes are on the crystal's structure and ground state.", "The lowest calculated mixture of competing phases rests on the fitted energy of Cr, with which that metal's compounds are usually off by 0.1 eV for each of its atoms, and seldom by over 0.3. Alloys and other metal-rich compounds of Cr are left out in r²SCAN+U, and one of them might lower the mixture.", "The Cr ions lie on a symmetry axis and, by a rough count from the net moment, may have their d level partly filled. Uniform strains that split it led to no clearly lower state, but no run started from a Jahn–Teller distortion that alternates from ion to ion. So r²SCAN+U could have missed a gap that needs such a distortion, or an order of the orbitals or charges.", "The ground state's Fermi level lies about 0.9 eV above a gap of about 1.9 eV, with 1 electron between them for every 15 atoms.", "The crystal comes out as a metal with its U, which suits insulators: a U favours moments, and an order of charges or orbitals that would open a gap can be missed."]}, "run_times": {"this_property": ["r²SCAN+U single point with band energies, 22 runs (15 atoms, 525 k-points, spin-polarised): from 18 s (bands at 60 k-points) to 62 s (bands at 320 k-points) on 16 vCPUs (AMD EPYC), summing to 15 min.", "BoltzTraP2, band interpolation and Boltzmann transport, 5 runs (15 atoms): from 4 s (6 bands, 60 irreducible k-points) to 36 s (9 bands, 2,206 irreducible k-points) on 4 vCPUs (AMD EPYC), summing to 56 s.", "BoltzTraP2, band interpolation and Boltzmann transport (15 atoms, 9 bands, 6,569 irreducible k-points): 3.0 min on 32 vCPUs (AMD EPYC).", "Together these used 5.6 vCPU-hours."]}}